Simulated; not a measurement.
{"formula": "La3Si4", "space_group": "Cmcm", "property": "electric field gradients and quadrupole couplings", "method": {"name": "r²SCAN", "program": "dft", "known_error": "In our tests on 74 crystals, 83 quadrupole couplings of various elements lay typically 10% from the measured ones, and within 25% four times in five, though small ones can be far off."}, "notes": ["The gradients are for atoms at rest. Vzz is the tensor's principal value of largest size. A coupling is the size of eQVzz/h, for the isotope's tabulated quadrupole moment Q (Stone, IAEA, INDC(NDS)-0833, 2021). A site's number counts its element's sites in the structure's order."], "caution": "Some of these results are doubtful; see the notes after them.", "values": {"sites": {"La1": {"Vzz_1e21_V_per_m2": 6.02, "asymmetry": 0.04, "Vzz_axis": "along c", "isotope": "139La", "quadrupole_coupling_size_MHz": 30.0, "highest_NQR_line_MHz": 6.43}, "La2": {"Vzz_1e21_V_per_m2": 6.99, "asymmetry": 0.81, "Vzz_axis": "at 64° to its shortest bond (to Si)", "isotope": "139La", "quadrupole_coupling_size_MHz": 34.8, "highest_NQR_line_MHz": 6.94}, "Si1": {"Vzz_1e21_V_per_m2": -7.46, "asymmetry": 0.28}, "Si2": {"Vzz_1e21_V_per_m2": 2.51, "asymmetry": 0.79}, "Si3": {"Vzz_1e21_V_per_m2": -4.79, "asymmetry": 0.41}}}, "structure": {"cell": {"a": 4.304, "b": 11.092, "c": 14.184}, "sites": [["La", "4c", 0, 0.0111, 0.25], ["La", "8f", 0, 0.3108, 0.097], ["Si", "4a", 0, 0, 0], ["Si", "4c", 0, 0.7234, 0.25], ["Si", "8f", 0, 0.4025, 0.6084]], "relaxed_in": "r²SCAN", "starting_structure": "a guess, made by putting other elements into another crystal's structure, and relaxing or resizing it with learned potentials"}, "ground_state": {"method": "r²SCAN", "program": "dft", "energy_above_hull_meV_per_atom": 99, "magnetic_order": "none"}, "notes_on_the_results": {"notes": ["At Si1, Si2 and Si3, a coarser mesh of k-points may change the gradient by up to a quarter, or by 0.04 × 10²¹ V/m² where it is small.", "Where the asymmetry is near 1, Vzz's sign and axis say little.", "The remaining notes are on the crystal's structure and ground state.", "The crystal lies 99 meV per atom above another structure of this formula, one from Alexandria in space group Immm."]}, "run_times": {"this_property": ["r²SCAN single point with electric field gradients, 2 runs (14 atoms): 11 s (288 k-points) and 24 s (648 k-points) on 16 vCPUs (Intel Xeon)."]}}